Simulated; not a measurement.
{"formula": "Rb3As", "space_group": "P6_3/mmc", "property": "band gap", "method": {"name": "HSE06, without phonons or spin–orbit coupling, but for the values that name the coupling", "program": "dft"}, "notes": ["The change that spin–orbit coupling makes to the gap is from HSE06 made self-consistent with it."], "values": {"band_gap_eV": 0.39, "gap_type": "indirect", "valence_top_at": "M", "conduction_bottom_at": "Γ", "least_direct_gap_eV": 0.56, "least_direct_gap_at": "Γ", "band_gap_with_spin_orbit_eV": 0.39, "least_direct_gap_with_spin_orbit_eV": 0.54}, "structure": {"cell": {"a": 6.023, "c": 10.624}, "sites": [["Rb", "2b", 0, 0, 0.25], ["Rb", "4f", "1/3", "2/3", 0.5818], ["As", "2c", "1/3", "2/3", 0.25]], "relaxed_in": "r²SCAN+rVV10", "starting_structure": "a calculated one from the Materials Project"}, "ground_state": {"method": "r²SCAN+rVV10", "program": "dft", "energy_above_hull_meV_per_atom": 0, "band_gap_eV": 0.14, "magnetic_order": "none"}, "notes_on_the_results": {"on_the_method": {"known_error": "In our tests on 27 semiconductors to which it gave under 1 eV, HSE06 missed the measured gap by 0.2 eV on average."}}, "run_times": {"this_property": ["HSE06 single point with band energies, 4 runs (8 atoms): from 14 s (18 k-points, bands at 3 k-points) to 29 s (75 k-points, bands at 3 k-points) on 16 vCPUs (AMD EPYC), summing to 83 s.", "r²SCAN+SOC single point with band energies (8 atoms, 48 k-points, with a search for the band edges over many further k-points): 9 s on 16 vCPUs (AMD EPYC).", "HSE06+SOC single point with band energies, 2 runs (8 atoms, 18 k-points): 51 s (bands at 1 k-point) and 76 s (bands at 3 k-points) on 16 vCPUs (AMD EPYC).", "r²SCAN single point, 2 runs (8 atoms): 6 s (48 k-points) and 9 s (144 k-points) on 4 vCPUs (AMD EPYC).", "r²SCAN single point with band energies, 2 runs (8 atoms, 75 k-points): 8 s (bands at 18 k-points) and 11 s (bands at 56 k-points) on 4 vCPUs (AMD EPYC).", "Together these used 61 vCPU-minutes."]}}